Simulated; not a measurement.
{"what": "the Si 2p and O 1s XPS lines at a defect", "defect": "a vacancy of O", "place": "5.9 Å into the amorphous SiO₂ from interface 1, amorphous Al₂O₃ under amorphous SiO₂", "stack": "amorphous Al₂O₃ on amorphous SiO₂", "series": ["XPS lines: the O vacancy in a stack of amorphous Al₂O₃ on amorphous SiO₂, by its depth at interface 1, amorphous Al₂O₃ under amorphous SiO₂"], "model": "The clean cell has 235 atoms and is 11.0 × 11.0 Å in the plane. It repeats 11 Å of amorphous Al₂O₃ and 13 Å of amorphous SiO₂, with no vacuum. The periodic stack has 11 Å of amorphous Al₂O₃ and 13 Å of amorphous SiO₂, with two abrupt interfaces and no hydrogen. Both glasses were melted and quenched together, with walls to keep their cations from mixing, on the learned potential NEP89, and then annealed on the learned potential PET-MAD, while a restraint kept the layers from polarising along the normal. This one was chosen from 8 that r²SCAN relaxed, by their energies, gaps, built-in fields and odd coordinations. r²SCAN aged it by keeping whichever of 140 local disturbances lowered it, and relaxed its atoms and its period at a fixed area. It is one model of many possible local structures.", "method": "XPS binding energies by ΔSCF in VASP 6.6.1, with plane waves to 420 eV and PAW potentials, in the screened hybrid HSE06, the meta-GGA r²SCAN and the GGA PBEsol, each self-consistent. A binding energy is the total energy with one core electron taken from one atom, less the ground state's, with the atoms held. The valence electrons relax about the hole. The hole is spherical and has no spin, and the other core electrons are frozen, so there are no multiplets, spin–orbit splittings, satellites or widths. The structures were relaxed beforehand in our DFT code's HSE06. The runs have the one k-point (¼, ¼, ¼). The electron leaves the cell, and the hole's periodic images are removed by this study's own solution of Komsa and Pasquarello's model, with the layers' calculated optical permittivities. That leaves a lone hole at its nearest interface, with the thick layer on each side going on for ever, and with any layer of under 8.5 Å between them as it is. No layer has free carriers. The defect has the lowest form that a search found near its site, from starts that were built by rule or proposed by learned potentials. It's named as it was built, and its bonds show what it became. Only a few of the added and near atoms have a hole. Most near ones were picked for a bond to an added atom or for the largest change of their potential in our DFT code, so they aren't typical. Each charge has the spin that a search for lower electronic states found in our DFT code, and keeps it with the hole. Of the charges that stayed at the defect, those given are up to three that HSE06 has lowest as the Fermi level crosses the gap of amorphous Al₂O₃, with the one at its top, and the neutral one of a bare O vacancy. None under −4 was tried, and those over +4 only for some impurities and added protons. The defect's own images are removed by that model too, with static permittivities, and its cell is lined up with the clean stack at the far atoms. The PAW files are Al_GW, O and Si_GW. VASP's warning from BRMIX comes once, as a charged cell's run starts from neutral atoms' densities, and is harmless there. Where mixing didn't settle, a run went on by direct minimisation, and any error from FEXCP is that first try's.", "known_errors": "Against measurements, this study's HSE06 values (r²SCAN's at metals) were off on average by 0.32 eV (28.4%) in 55 shifts of atoms at interfaces or defects (with the right sign in 50 of the 51 of 0.3 eV or more), 0.33 eV (12.1%) in 16 shifts between layers (with the right sign in 16 of the 16 of 0.3 eV or more) and 0.42 eV (42% of a typical shift of 1 eV) in 38 lines counted from another element's or from a metal's Fermi level. Our marks are 25% with nine right signs in ten for each of the first two groups, and 0.5 eV for the third. By those, the first misses. Without GeO₂'s values, whose miss led us to change Ge's PAW file, the first group was 0.29 eV (26.6%) off, and the first misses. 49 more measured values have no calculated one. A measured peak's assignment to a bonding is itself often inferred, and some were measured on another shell, as Ga's and Ge's 3d. Of the shifts in the first two groups, Si's 36 were 0.20 eV (10.8%) off; O's 12 were 0.50 eV (32.1%) off. As a test of the frozen core, HSE06's shifts between gas molecules were set against all-electron ΔSCF in PySCF: Si 2p was, on average over 5 shifts, 0.26 eV (12%) too large; O 1s was, on average over 15 shifts, 0.02 eV (1%) off. In r²SCAN, a cell of twice the area moved six shifts in three clean stacks by up to 0.04 eV (4% of a shift of 1 eV), and a 4 × 4 mesh of k-points by up to 0.01. A shift between two layers includes this model's interface dipole. Its error can only be judged from the band offsets, which have the functional's own error too. Over this study's defects the size checks average 0.02, 0.03 and 0.07 eV at charges 0, ±1 and ±2 (about 9, 3 and 6% of the initial-state changes), though far-reaching forms have none. At ±3 and ±4, where few have one, the correction for the defect's images averages 0.4 eV (25%). No higher charge has one, so those are the least sure. ", "notes": ["The Fermi levels given are this cell's. With the changes of HSE06's energies in a cell of twice the area, another charge is the lowest over 12% of the gap.", "An unpaired electron splits the lines of the atoms that it lies on, and the values are of the mean.", "No value is given where a run didn't converge or gave no result. That is so in HSE06 for Si146 in charge +2 and Si158 in charge +2.", "No value is given where the hole pulls an empty level under the filled ones, and draws electrons into it, which sudden photoemission need not do. That is so in r²SCAN and PBEsol for Si146 in charge +2, Si158 in charge +2 and Si146 in charge +1, and in PBEsol for O216 in charge +2, and in HSE06, r²SCAN and PBEsol for Si158 in charge +1.", "A hole and its periodic images can pull an empty level under the filled ones, and the lowest state then has electrons in that level, which sudden photoemission need not put there. Where that happened or was likely, or the run didn't settle, the value is instead that of the state which direct minimisation reaches from the ground state's orbitals, with no empty bands, of which VASP warns. That is so in r²SCAN for O216 in charge +2.", "No value is given where it wasn't run, as r²SCAN's hole had drawn electrons into an empty level. That is so in HSE06 for Si146 in charge +1."], "conventions": "A shift is positive where the binding energy is higher, and counts from a layer's mean line in the clean stack: Si 2p from that of the amorphous SiO₂ and O 1s from that of the amorphous Al₂O₃. A mean line is that of the layer's regular inner atoms, with their mean initial state and the mean screening of up to three of them. A shift's initial-state part is that of the core's Kohn–Sham level in the ground state, and its final-state part is the rest, which comes from how the hole is screened. Each binding energy is calculated as a difference from the same line in a gas, and put on an absolute scale by the measured Si 2p at 107.3 eV in SiH₄ (as given in Ozaki, arXiv:1607.05544, 2016) and O 1s at 539.9 eV in H₂O (as given in Huang, J. Chem. Theory Comput., 20, 7990, 2024). A shift uses no measured value. The valence edge of amorphous Al₂O₃ is its bulk's, at the layer's middle in the clean stack, in each functional's own bands, and a crystal's includes spin–orbit coupling. Its distance from this cell's last filled level is our DFT code's, with r²SCAN's for PBEsol. A measurement from the Fermi level is higher by that level's height over the edge. An IAO charge is an atom's charge in our DFT code's intrinsic atomic orbitals, in HSE06, without the hole. Atoms keep their numbers in the clean stack. A depth counts from the plane that divides two layers, which an interface's own atoms can lie on either side of. Interface 1 is amorphous Al₂O₃ under amorphous SiO₂. Interface 2 is amorphous Al₂O₃ over amorphous SiO₂. Added atoms follow the last. A change is an atom's binding energy with the defect, less its own in the clean stack. Places in Å count from the defect's centre, with z across the layers. A size check is what a cell of twice the area, relaxed again, would add to a line's initial-state part, going by the potential at that atom in our DFT code's HSE06. The values don't include it.", "mean_lines_of_the_clean_stack": [{"line": "O 1s", "layer": "amorphous Al₂O₃", "inner_atoms": 36, "of_which_a_hole_counts_in_the_mean": 3, "shift_eV": "the zero", "O 1s binding energy from the valence edge of amorphous Al₂O₃, eV": {"HSE06": 528.57, "r²SCAN": 529.46, "PBEsol": 529.8}, "standard_deviation_of_their_initial_state_shifts_in_PBEsol_eV": 0.51, "slope_of_the_layer's_initial_state_shifts_along_z_in_PBEsol_eV_per_nm": -0.09, "part of the line that is screening by the other layers, in the continuum model, eV": 0.03}, {"line": "Si 2p", "layer": "amorphous SiO₂", "inner_atoms": 17, "of_which_a_hole_counts_in_the_mean": 3, "shift_eV": "the zero", "Si 2p binding energy from the valence edge of amorphous Al₂O₃, eV": {"HSE06": 100.19, "r²SCAN": 101.01, "PBEsol": 101.13}, "standard_deviation_of_their_initial_state_shifts_in_PBEsol_eV": 0.2, "slope_of_the_layer's_initial_state_shifts_along_z_in_PBEsol_eV_per_nm": -0.02, "part of the line that is screening by the other layers, in the continuum model, eV": -0.04}, {"line": "O 1s", "layer": "amorphous SiO₂", "inner_atoms": 33, "of_which_a_hole_counts_in_the_mean": 3, "shift_eV": {"HSE06": 0.68, "r²SCAN": 0.68, "PBEsol": 0.68}, "O 1s binding energy from the valence edge of amorphous Al₂O₃, eV": {"HSE06": 529.25, "r²SCAN": 530.14, "PBEsol": 530.48}, "standard_deviation_of_their_initial_state_shifts_in_PBEsol_eV": 0.16, "slope_of_the_layer's_initial_state_shifts_along_z_in_PBEsol_eV_per_nm": -0.02, "part of the line that is screening by the other layers, in the continuum model, eV": -0.04}], "the_same_atoms_in_the_clean_stack": [{"atom": "Si146", "place": "5.5 Å into the amorphous SiO₂ from interface 1", "bonds_angstrom": {"O222": 1.606, "O78": 1.616, "O109": 1.616, "O211": 1.653}, "iao_charge": 1.86, "Si 2p shift, eV": {"HSE06": 0.12, "r²SCAN": 0.12, "PBEsol": 0.13}, "parts_of_PBEsol's_shift_eV": {"initial_state": 0.14, "final_state": -0.01}}, {"atom": "Si158", "place": "6.3 Å into the amorphous SiO₂ from interface 2", "bonds_angstrom": {"O216": 1.601, "O119": 1.63, "O211": 1.649, "O105": 1.677}, "iao_charge": 1.85, "Si 2p shift, eV": {"HSE06": 0.43, "r²SCAN": 0.42, "PBEsol": 0.4}, "parts_of_PBEsol's_shift_eV": {"initial_state": 0.42, "final_state": -0.02}}, {"atom": "O216", "place": "6.3 Å into the amorphous SiO₂ from interface 2", "bonds_angstrom": {"Si158": 1.601, "Si165": 1.603}, "bond_angles_degrees": [151], "iao_charge": -0.92, "O 1s shift, eV": {"HSE06": 0.67, "r²SCAN": 0.68, "PBEsol": 0.7}, "parts_of_PBEsol's_shift_eV": {"initial_state": -0.01, "final_state": 0.71}}], "with_the_defect": [{"charge": "+2", "net_spin_moment_mu_B": 0, "Fermi levels at which our DFT code's HSE06 has it lowest of the charges that stayed at the defect, in eV over the valence edge of amorphous Al₂O₃ where that layer comes nearest, in a gap of 5.44 eV": [0.0, 2.36], "place": "5.9 Å into the amorphous SiO₂ from interface 1", "atoms_with_a_hole": [{"atom": "Si146", "which": "2.6 Å from the defect's centre", "place": "5.2 Å into the amorphous SiO₂ from interface 1", "bonds_angstrom": {"O222": 1.528, "O109": 1.549, "O78": 1.553}, "bond_angles_degrees": [113, 121, 126], "iao_charge": 1.95, "size_check_eV": -0.08}, {"atom": "Si158", "which": "2.5 Å from the defect's centre", "place": "5.9 Å into the amorphous SiO₂ from interface 2", "bonds_angstrom": {"O216": 1.549, "O119": 1.573, "O105": 1.576}, "bond_angles_degrees": [116, 122, 122], "iao_charge": 1.91, "size_check_eV": -0.08}, {"atom": "O216", "which": "2.4 Å from the defect's centre", "place": "6.4 Å into the amorphous SiO₂ from interface 2", "bonds_angstrom": {"Si158": 1.549, "Si165": 1.679}, "bond_angles_degrees": [146], "iao_charge": -0.86, "O 1s shift, eV": {"HSE06": 4.02, "r²SCAN": 3.95}, "change_eV": {"HSE06": 3.35, "r²SCAN": 3.27}, "size_check_eV": -0.05}], "near_atoms_angstrom": {"O216": [2.26, 0.44, 0.61], "Si158": [1.46, 1.65, 1.14], "Si146": [-0.48, -2.44, -0.74], "O119": [0.32, 1.48, 2.21], "O222": [-0.23, -1.81, -2.12], "O78": [0.68, -2.75, 0.23], "O170": [-0.27, 0.53, -3.11], "O109": [-1.88, -2.75, -0.14], "O105": [1.6, 3.08, 0.5], "Si165": [3.67, -0.09, -0.14], "O215": [3.33, -1.46, -0.86], "Si131": [-0.07, -1.01, -3.61], "Si157": [-0.71, 2.68, 2.85], "Si152": [-3.0, -2.6, 1.05], "O201": [-3.87, -1.33, 0.53], "O231": [-2.37, -2.27, 2.51], "O130": [-2.18, 2.12, 2.9]}, "PBEsol's initial-state changes of the near atoms' lines, with no hole, eV": {"O216 1s": 3.32, "Si158 2p": 2.97, "Si146 2p": 2.98, "O119 1s": 3.15, "O222 1s": 3.08, "O78 1s": 3.08, "O170 1s": 1.37, "O109 1s": 3.09, "O105 1s": 2.82, "Si165 2p": 1.9, "O215 1s": 1.64, "Si131 2p": 1.6, "Si157 2p": 2.11, "Si152 2p": 1.81, "O201 1s": 1.6, "O231 1s": 1.51, "O130 1s": 1.76}}, {"charge": "+1", "net_spin_moment_mu_B": 1, "hirshfeld_spins_in_dft's_HSE06": {"Si158": 0.67}, "Fermi levels at which our DFT code's HSE06 has it lowest of the charges that stayed at the defect, in eV over the valence edge of amorphous Al₂O₃ where that layer comes nearest, in a gap of 5.44 eV": [2.37, 2.44], "place": "5.9 Å into the amorphous SiO₂ from interface 1", "atoms_with_a_hole": [{"atom": "Si146", "which": "2.5 Å from the defect's centre", "place": "5.2 Å into the amorphous SiO₂ from interface 1", "bonds_angstrom": {"O222": 1.534, "O78": 1.545, "O109": 1.549}, "bond_angles_degrees": [114, 122, 124], "iao_charge": 1.94, "size_check_eV": 0.06}, {"atom": "Si158", "which": "1.9 Å from the defect's centre", "place": "6.4 Å into the amorphous SiO₂ from interface 2", "bonds_angstrom": {"O216": 1.616, "O119": 1.643, "O105": 1.645}, "bond_angles_degrees": [107, 111, 111], "iao_charge": 1.39, "size_check_eV": -0.16}, {"atom": "O216", "which": "2.3 Å from the defect's centre", "place": "6.5 Å into the amorphous SiO₂ from interface 2", "bonds_angstrom": {"Si165": 1.615, "Si158": 1.616}, "bond_angles_degrees": [150], "iao_charge": -0.91, "O 1s shift, eV": {"HSE06": 1.39, "r²SCAN": 1.41, "PBEsol": 1.39}, "parts_of_PBEsol's_shift_eV": {"initial_state": 0.96, "final_state": 0.43}, "change_eV": {"HSE06": 0.72, "r²SCAN": 0.73, "PBEsol": 0.7}, "parts_of_PBEsol's_change_eV": {"initial_state": 0.97, "final_state": -0.27}, "size_check_eV": -0.09}], "near_atoms_angstrom": {"Si158": [0.97, 1.5, 0.64], "O216": [2.21, 0.46, 0.59], "Si146": [-0.47, -2.36, -0.71], "O119": [0.23, 1.47, 2.11], "O222": [-0.19, -1.8, -2.11], "O78": [0.67, -2.8, 0.24], "O170": [-0.26, 0.53, -3.13], "O109": [-1.89, -2.6, -0.14], "O105": [1.47, 3.04, 0.39], "Si165": [3.58, -0.05, -0.1], "O215": [3.32, -1.44, -0.86], "Si131": [-0.06, -1.01, -3.59], "Si157": [-0.69, 2.63, 2.81], "Si152": [-3.02, -2.52, 1.05], "O231": [-2.39, -2.23, 2.52], "O201": [-3.91, -1.27, 0.56], "O130": [-2.2, 2.13, 2.92]}, "PBEsol's initial-state changes of the near atoms' lines, with no hole, eV": {"Si158 2p": 0.23, "O216 1s": 0.97, "Si146 2p": 2.26, "O119 1s": 0.78, "O222 1s": 2.44, "O78 1s": 2.27, "O170 1s": 0.9, "O109 1s": 2.41, "O105 1s": 0.6, "Si165 2p": 0.7, "O215 1s": 0.66, "Si131 2p": 1.17, "Si157 2p": 0.62, "Si152 2p": 1.19, "O231 1s": 0.9, "O201 1s": 0.94, "O130 1s": 0.56}}, {"charge": "0", "net_spin_moment_mu_B": 0, "Fermi levels at which our DFT code's HSE06 has it lowest of the charges that stayed at the defect, in eV over the valence edge of amorphous Al₂O₃ where that layer comes nearest, in a gap of 5.44 eV": [2.45, 5.44], "place": "5.9 Å into the amorphous SiO₂ from interface 1", "atoms_with_a_hole": [{"atom": "Si146", "which": "1.5 Å from the defect's centre", "place": "5.5 Å into the amorphous SiO₂ from interface 1", "bonds_angstrom": {"O222": 1.618, "O109": 1.627, "O78": 1.636}, "bond_angles_degrees": [99, 106, 107], "iao_charge": 1.43, "Si 2p shift, eV": {"HSE06": -0.71, "r²SCAN": -0.77, "PBEsol": -0.66}, "parts_of_PBEsol's_shift_eV": {"initial_state": 0.1, "final_state": -0.76}, "change_eV": {"HSE06": -0.83, "r²SCAN": -0.89, "PBEsol": -0.78}, "parts_of_PBEsol's_change_eV": {"initial_state": -0.04, "final_state": -0.74}, "size_check_eV": -0.04}, {"atom": "Si158", "which": "1.4 Å from the defect's centre", "place": "6.5 Å into the amorphous SiO₂ from interface 2", "bonds_angstrom": {"O216": 1.609, "O119": 1.638, "O105": 1.717}, "bond_angles_degrees": [100, 101, 115], "iao_charge": 1.37, "Si 2p shift, eV": {"HSE06": -0.48, "r²SCAN": -0.55, "PBEsol": -0.45}, "parts_of_PBEsol's_shift_eV": {"initial_state": 0.3, "final_state": -0.75}, "change_eV": {"HSE06": -0.91, "r²SCAN": -0.97, "PBEsol": -0.85}, "parts_of_PBEsol's_change_eV": {"initial_state": -0.12, "final_state": -0.73}, "size_check_eV": 0.0}, {"atom": "O216", "which": "2.4 Å from the defect's centre", "place": "6.4 Å into the amorphous SiO₂ from interface 2", "bonds_angstrom": {"Si165": 1.603, "Si158": 1.609}, "bond_angles_degrees": [150], "iao_charge": -0.92, "O 1s shift, eV": {"HSE06": 0.39, "r²SCAN": 0.41, "PBEsol": 0.44}, "parts_of_PBEsol's_shift_eV": {"initial_state": 0.04, "final_state": 0.4}, "change_eV": {"HSE06": -0.28, "r²SCAN": -0.27, "PBEsol": -0.25}, "parts_of_PBEsol's_change_eV": {"initial_state": 0.04, "final_state": -0.29}, "size_check_eV": 0.0}], "near_atoms_angstrom": {"Si158": [0.78, 1.03, 0.6], "Si146": [-0.13, -1.44, -0.36], "O119": [0.03, 1.18, 2.05], "O216": [2.29, 0.48, 0.66], "O109": [-1.64, -1.89, 0.06], "O222": [-0.01, -1.57, -1.97], "O78": [0.69, -2.72, 0.25], "O105": [1.04, 2.69, 0.24], "O170": [-0.16, 0.65, -3.18], "Si165": [3.59, -0.1, -0.08], "Si131": [0.02, -0.97, -3.47], "O215": [3.27, -1.43, -0.92], "Si157": [-0.77, 2.4, 2.76], "Si152": [-2.85, -2.18, 1.04], "O201": [-3.89, -0.99, 0.68], "O231": [-2.4, -2.1, 2.61], "O130": [-2.3, 1.95, 2.92]}, "PBEsol's initial-state changes of the near atoms' lines, with no hole, eV": {"Si158 2p": -0.12, "Si146 2p": -0.04, "O119 1s": 0.02, "O216 1s": 0.04, "O109 1s": 0.05, "O222 1s": 0.07, "O78 1s": -0.01, "O105 1s": -0.15, "O170 1s": 0.04, "Si165 2p": 0.0, "Si131 2p": 0.06, "O215 1s": -0.02, "Si157 2p": 0.0, "Si152 2p": 0.05, "O201 1s": 0.01, "O231 1s": -0.03, "O130 1s": -0.02}}], "agreement_of_the_functionals_on_the_changes": {"margin": 0.1, "all methods": {"on_each_atom's_sign": {"agree": 5, "disagree": 0}, "on_each_pair's_order": {"agree": 9, "disagree": 0, "too_close_to_tell": 1}}, "r²SCAN against HSE06": {"on_each_atom's_sign": {"agree": 5, "disagree": 0}, "on_each_pair's_order": {"agree": 9, "disagree": 0, "too_close_to_tell": 1}, "mean_difference": -0.036, "mean_absolute_difference_as_percent_of_the_mean_size": 3.6, "mean_absolute_difference_in_changes_between_atoms_as_percent_of_their_mean_size": 2.5}, "PBEsol against HSE06": {"on_each_atom's_sign": {"agree": 4, "disagree": 0}, "on_each_pair's_order": {"agree": 5, "disagree": 0, "too_close_to_tell": 1}, "mean_difference": 0.03, "mean_absolute_difference_as_percent_of_the_mean_size": 5.8, "mean_absolute_difference_in_changes_between_atoms_as_percent_of_their_mean_size": 4.8}}, "median minutes for one hole on 32 CPUs, with each functional starting from the last one's orbitals": {"PBEsol": 3.0, "r²SCAN": 3.2, "HSE06": 13.4}, "run_times": ["single points of the ground state in VASP, in PBEsol, then r²SCAN, then HSE06, 4 runs (234 to 235 atoms): 1,129 to 2,475 s each on 32 vCPUs (AMD EPYC, Intel Xeon).", "single points with a core hole in VASP, in PBEsol, then r²SCAN, then HSE06, 20 runs (234 to 235 atoms): 880 to 13,943 s each on 32 vCPUs (AMD EPYC, Intel Xeon).", "single points with a core hole in VASP, in PBEsol, then r²SCAN, 6 runs (234 atoms): 280 to 2,617 s each on 32 vCPUs (AMD EPYC, Intel Xeon).", "single points with a core hole and no empty bands in VASP, from PBEsol's ground state, in PBEsol, then r²SCAN, 2 runs (234 atoms): 545 to 546 s each on 32 vCPUs (AMD EPYC, Intel Xeon)."]}